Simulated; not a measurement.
{"formula": "C7H4N3OTl", "space_group": "P2_1/c", "property": "effective masses", "method": {"name": "r²SCAN+rVV10 without spin–orbit coupling or phonons, as the bare bands' conductivity masses, averaged over each edge's carriers at 300 K", "program": "The DFT code and BoltzTraP2 26.3.1"}, "notes": ["A carrier's mass is the harmonic mean over directions.", "The distance to the next band is the least at one k-point, among the states within 0.1 eV of the edge.", "Spin–orbit coupling on its heavy atoms can change the masses markedly.", "Coordinates of k are in the reciprocal axes of the conventional cell.", "The remaining notes are on the crystal's structure and ground state.", "The gap in r²SCAN+rVV10 is typically 20 to 30% too narrow, by our tests."], "caution": "Some of these results are doubtful; see the notes after them.", "structure": {"cell": {"a": 3.73, "b": 12.538, "c": 16.837, "beta": 102.28}, "sites": [["Tl", "4e", 0.2179, 0.0143, 0.1054], ["C", "4e", 0.0533, 0.2471, 0.7991], ["C", "4e", 0.0717, 0.5967, 0.1297], ["C", "4e", 0.0812, 0.1988, 0.3731], ["C", "4e", 0.1203, 0.7038, 0.2723], ["C", "4e", 0.2401, 0.5541, 0.204], ["C", "4e", 0.263, 0.2454, 0.4503], ["C", "4e", 0.2534, 0.192, 0.5245], ["O", "4e", 0.4045, 0.6262, 0.4763], ["N", "4e", 0.2654, 0.6055, 0.2746], ["N", "4e", 0.248, 0.1501, 0.5855], ["N", "4e", 0.4381, 0.1631, 0.9526], ["H", "4e", 0.0593, 0.55, 0.0751], ["H", "4e", 0.1691, 0.1682, 0.7972], ["H", "4e", 0.1451, 0.7561, 0.8303], ["H", "4e", 0.3595, 0.0252, 0.7062]], "relaxed_in": "r²SCAN+rVV10", "starting_structure": "a measured one from the Crystallography Open Database"}, "values": {"electron_mass_mₑ": 3.3, "electron_masses_by_direction_mₑ": {"along b": 1.7, "at 3° from a": 3.4, "at 3° from the normal to the ab plane": 41}, "electron_density_of_states_mass_mₑ": 4.9, "effective_density_of_conduction_states_at_300_K_per_cm3": 2.7e+20, "conduction_bottom_at": "zone-boundary point k = (0.5, 0.5, −0.5)", "distance_to_the_next_conduction_band_eV": 0.0, "hole_mass_mₑ": 4.8, "hole_masses_by_direction_mₑ": {"at 28° from the normal to the bc plane": 3.2, "at 17° from [10−1]": 5.4, "along b": 7.8}, "hole_density_of_states_mass_mₑ": 5.8, "effective_density_of_valence_states_at_300_K_per_cm3": 3.5e+20, "valence_top_at": "near k = (0.25, 0, 0.07)", "distance_to_the_next_valence_band_eV": 0.0}, "ground_state": {"method": "r²SCAN+rVV10", "program": "dft", "energy_above_hull_meV_per_atom": 366, "magnetic_order": "none"}, "notes_on_the_results": {"notes": ["Two bands meet at the conduction bottom, to within 5 meV.", "HSE06 puts the valence top near k = (0.33, 0, 0), so the holes' masses may differ from these."], "on_the_method": {"known_error": "We have no test on bands as narrow as its electrons' and holes', whose masses depend strongly on the functional, and whose real carriers often hop as small polarons."}}, "run_times": {"this_property": ["r²SCAN+rVV10 single point with band energies, 6 runs (64 atoms, 12 k-points): from 15 s (bands at 2 k-points) to 2.7 min (bands at 320 k-points) on 16 vCPUs (AMD EPYC), summing to 8.8 min.", "BoltzTraP2, band interpolation and Boltzmann transport (64 atoms, 10 bands, 444 irreducible k-points): 4 s on 4 vCPUs (AMD EPYC).", "Together these used 2.3 vCPU-hours."]}}